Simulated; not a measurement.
{"material": "amorphous Al₅₈Si₄₂ oxynitride with 18% N", "family": "silicate glasses and oxynitrides", "design": {"base": "Al", "second": "Si", "second_percent": 42, "third": null, "third_percent": 0, "fourth": null, "fourth_percent": 0, "nitrogen": 18}, "nominal_atomic_percent": {"Al": 22.58, "N": 10.99, "O": 50.08, "Si": 16.35}, "method": "One cell of this glass, which learned potentials quenched from the melt and DFT then relaxed. One cell's values scatter about the glass's. Springs kept the hot anions from pairing. So fast a quench leaves more disorder than a real glass has, and the composition may really crystallise or unmix. VASP then calculated the cells in r²SCAN+rVV10 at one k-point, without spin. A cell counts as relaxed if no force is over 0.15 eV/Å. A learned potential proposes how the ions follow a strain or a field, and directions in which it slides are pinned. That can leave one cell's modulus a fifth too high. The moduli are Voigt's averages, an upper bound. Neighbours are counted within 1.32 times the cation's usual distance to its three nearest anions, and their means are over the cations. The mean bond length averages each kind of bond's median. The formation energy is from the elements' crystals and molecules, whose runs had their own cutoff and k-meshes, with no correction. The electrons' responses are plain r²SCAN's. The spectrum is of independent electrons on a finer mesh, with the empty bands raised by HSE06's shift. Tauc's line is fitted where α is 30,000 to 200,000 per cm, and no gap is given where it ends well below the cells' lowest transitions. The index is at 633 nm, from ε∞ in a finite field, with that spectrum's dispersion.", "check_against_measurements": {"summary": "Against measurements on dense films and bulk glasses of oxides and oxynitrides, this method's mean error, and its root-mean-square error in a change, were: density 1% low and 5% (45 cases); Young's modulus 18% low and 21% (29 cases); index 1% high and 3% (34 cases); dielectric constant κ 3% low and 37% (76 cases); Tauc gap 13% low and 23% (31 cases, and 1 with no value). Over amorphous materials of all sorts, they were 1% high and 2% for 50 bond lengths, and 1% high and 13% for 53 coordination numbers. No formation energy or thermal conductivity was compared.", "properties": {"density": {"bar": "met", "least_change_taken_as_resolved": "12%"}, "Young's modulus": {"bar": "missed, with an error in a change of 21% (23% among films), against a bar of 11% and 64% for predicting no change", "least_change_taken_as_resolved": "26%"}, "refractive index": {"bar": "missed, with an error in a change of 4.1% among films, against a bar of 3.5% and 19% for predicting no change", "least_change_taken_as_resolved": "7%"}, "dielectric constant κ": {"bar": "missed, with an error in a change of 37% (45% among films), against a bar of 15% and 90% for predicting no change", "least_change_taken_as_resolved": "57%"}, "Tauc gap": {"bar": "missed, with an error in a change of 23%, against a bar of 9% and 39% for predicting no change", "least_change_taken_as_resolved": "26%"}, "mean bond length": {"bar": "missed, with an error in a change of 2.7% among films, against a bar of 2% and 22% for predicting no change", "least_change_taken_as_resolved": "4%"}, "mean coordination number": {"bar": "missed, with an error in a change of 13% (15% among films), against a bar of 10% and 69% for predicting no change", "least_change_taken_as_resolved": "17%"}}}, "atoms_in_the_cell": {"Al": 23, "N": 11, "O": 50, "Si": 16}, "density_g_per_cm3": 2.771, "youngs_modulus_gpa": 135.842, "mean_coordination": 4.205, "mean_bond_length_angstrom": 1.756, "formation_energy_ev_per_atom": -2.686, "bulk_modulus_gpa": 94.818, "shear_modulus_gpa": 53.853, "failures": [], "structure_from_the_learned_potential": {"cubic_cell_side_angstrom": 10.655, "positions_angstrom": {"Al": [[1.532, 9.211, 4.146], [9.813, 5.595, 6.751], [2.939, 10.295, 10.1], [0.09, 1.187, 7.103], [7.417, 4.251, 5.335], [7.429, 3.154, 10.547], [4.034, 0.071, 5.369], [1.16, 3.661, 6.095], [9.204, 10.321, 3.405], [6.383, 5.523, 0.861], [0.004, 0.311, 9.523], [9.226, 8.504, 5.354], [7.798, 2.918, 2.52], [4.808, 3.299, 9.534], [10.087, 2.997, 3.63], [1.784, 9.498, 7.152], [7.003, 4.635, 8.209], [5.35, 6.268, 6.018], [2.68, 2.119, 0.198], [5.951, 1.942, 6.997], [6.392, 8.595, 1.065], [5.972, 7.311, 8.974], [4.685, 9.469, 8.123]], "N": [[6.742, 10.361, 0.87], [8.785, 1.557, 3.632], [8.748, 4.228, 4.067], [3.357, 2.299, 9.095], [5.79, 4.874, 4.924], [3.832, 0.661, 0.932], [3.018, 10.408, 8.119], [8.345, 3.72, 9.107], [6.482, 7.149, 0.059], [2.053, 4.819, 2.193], [1.055, 3.124, 4.389]], "O": [[1.831, 7.52, 4.402], [3.567, 6.47, 0.48], [7.098, 0.102, 5.308], [10.091, 6.208, 8.368], [8.174, 8.88, 3.923], [8.222, 1.909, 0.964], [6.01, 4.555, 10.03], [2.301, 8.691, 10.354], [5.902, 2.043, 10.381], [9.338, 10.185, 1.74], [4.184, 7.766, 8.855], [6.155, 2.898, 3.111], [10.446, 9.539, 4.494], [4.953, 5.114, 2.139], [6.649, 0.544, 7.724], [10.375, 3.641, 1.969], [7.185, 2.552, 5.831], [10.346, 6.126, 2.859], [1.692, 2.038, 6.896], [6.292, 7.57, 5.248], [6.362, 8.772, 8.096], [1.144, 5.448, 6.116], [1.485, 7.846, 6.941], [2.355, 10.065, 5.52], [5.094, 9.684, 6.335], [0.373, 10.288, 7.858], [0.198, 5.96, 0.403], [4.23, 1.549, 6.485], [5.985, 6.06, 7.748], [9.461, 1.202, 6.056], [0.512, 4.075, 9.423], [3.682, 3.562, 3.855], [3.628, 6.454, 6.081], [10.267, 3.763, 7.026], [5.867, 8.315, 2.675], [4.825, 10.129, 9.783], [10.288, 1.836, 8.673], [8.068, 5.057, 6.75], [9.064, 10.583, 9.967], [5.72, 3.37, 7.928], [1.971, 6.279, 9.158], [1.473, 0.733, 10.405], [7.694, 6.529, 3.192], [8.363, 9.094, 6.688], [2.27, 2.083, 2.172], [2.016, 10.083, 2.723], [9.462, 6.705, 5.244], [4.109, 0.628, 3.739], [3.613, 3.744, 0.369], [7.552, 4.272, 1.323]], "Si": [[0.491, 5.714, 9.477], [3.474, 5.09, 1.296], [8.35, 0.255, 0.702], [5.194, 4.094, 3.596], [0.384, 5.12, 1.78], [8.12, 1.342, 5.211], [2.966, 7.326, 9.871], [5.423, 0.539, 0.227], [6.879, 7.841, 3.8], [3.077, 1.445, 7.728], [9.065, 5.873, 3.781], [6.885, 9.82, 6.812], [9.888, 3.405, 8.649], [2.096, 6.818, 5.841], [2.21, 3.409, 3.215], [3.108, 0.584, 2.491]]}}, "structure_relaxed_by_dft": {"cubic_cell_side_angstrom": 10.664, "positions_angstrom": {"Al": [[1.542, 9.221, 4.139], [9.799, 5.587, 6.755], [2.952, 10.314, 10.103], [0.083, 1.2, 7.121], [7.399, 4.237, 5.338], [7.432, 3.157, 10.564], [4.041, 0.071, 5.37], [1.161, 3.664, 6.084], [9.21, 10.313, 3.416], [6.397, 5.527, 0.862], [0.007, 0.32, 9.541], [9.26, 8.494, 5.375], [7.781, 2.912, 2.527], [4.815, 3.299, 9.546], [10.085, 2.984, 3.616], [1.766, 9.511, 7.141], [7.007, 4.633, 8.223], [5.353, 6.287, 6.043], [2.687, 2.126, 0.199], [5.953, 1.946, 7.007], [6.416, 8.596, 1.083], [5.995, 7.325, 8.995], [4.683, 9.469, 8.12]], "N": [[6.748, 10.364, 0.867], [8.782, 1.547, 3.627], [8.738, 4.214, 4.066], [3.371, 2.287, 9.104], [5.775, 4.885, 4.943], [3.848, 0.658, 0.934], [3.013, 10.408, 8.117], [8.356, 3.722, 9.123], [6.533, 7.158, 0.066], [2.045, 4.822, 2.186], [1.044, 3.104, 4.383]], "O": [[1.866, 7.528, 4.376], [3.571, 6.456, 0.464], [7.132, 0.077, 5.308], [10.089, 6.216, 8.366], [8.202, 8.863, 3.941], [8.215, 1.906, 0.98], [6.022, 4.555, 10.043], [2.319, 8.711, 10.379], [5.912, 2.047, 10.393], [9.331, 10.17, 1.748], [4.201, 7.775, 8.873], [6.14, 2.905, 3.125], [10.465, 9.542, 4.506], [4.952, 5.117, 2.144], [6.676, 0.556, 7.722], [10.382, 3.64, 1.961], [7.164, 2.538, 5.812], [10.336, 6.124, 2.854], [1.689, 2.043, 6.903], [6.306, 7.579, 5.275], [6.37, 8.782, 8.105], [1.165, 5.447, 6.092], [1.418, 7.869, 6.893], [2.364, 10.073, 5.519], [5.106, 9.701, 6.34], [0.374, 10.308, 7.874], [0.192, 5.975, 0.397], [4.236, 1.544, 6.49], [6.002, 6.072, 7.765], [9.467, 1.246, 6.069], [0.524, 4.093, 9.43], [3.666, 3.579, 3.859], [3.634, 6.51, 6.122], [10.289, 3.776, 7.039], [5.872, 8.331, 2.694], [4.829, 10.163, 9.765], [10.312, 1.849, 8.696], [8.066, 5.028, 6.751], [9.074, 10.605, 9.981], [5.724, 3.374, 7.938], [1.962, 6.318, 9.151], [1.486, 0.739, 10.412], [7.692, 6.534, 3.2], [8.389, 9.095, 6.704], [2.286, 2.089, 2.164], [2.015, 10.113, 2.727], [9.467, 6.688, 5.253], [4.124, 0.631, 3.742], [3.622, 3.741, 0.37], [7.544, 4.267, 1.337]], "Si": [[0.487, 5.736, 9.477], [3.471, 5.086, 1.299], [8.354, 0.254, 0.71], [5.181, 4.107, 3.611], [0.38, 5.126, 1.773], [8.129, 1.341, 5.209], [2.973, 7.341, 9.884], [5.434, 0.537, 0.22], [6.886, 7.848, 3.822], [3.076, 1.439, 7.732], [9.061, 5.861, 3.782], [6.908, 9.825, 6.825], [9.903, 3.416, 8.665], [2.095, 6.83, 5.827], [2.194, 3.41, 3.214], [3.122, 0.592, 2.488]]}}, "run_times": ["melt and quench on the learned potential PET-MAD-S 1.6 (with VASP's single points, to correct its pressure), 6 runs (100 to 103 atoms): 6,491 to 7,222 s each on 4 vCPUs (AMD EPYC).", "r²SCAN+rVV10 relaxation in VASP, 6 runs (100 to 103 atoms): 167 to 314 s each on 16 vCPUs (AMD EPYC, Intel Xeon).", "r²SCAN response to a field in VASP, 4 runs (100 to 103 atoms): 434 to 927 s each on 16 vCPUs (Intel Xeon).", "r²SCAN+rVV10 force constants in VASP, 4 runs (100 to 103 atoms): 353 to 659 s each on 16 vCPUs (AMD EPYC, Intel Xeon).", "r²SCAN+rVV10 elastic constants in VASP, 6 runs (100 to 103 atoms): 551 to 1,173 s each on 16 vCPUs (AMD EPYC, Intel Xeon).", "HSE06 levels in VASP, 4 runs (100 to 103 atoms): 102 to 161 s each on 16 vCPUs (AMD EPYC, Intel Xeon).", "r²SCAN optical spectrum in VASP, 4 runs (100 to 103 atoms): 355 to 690 s each on 16 vCPUs (AMD EPYC, Intel Xeon)."]}